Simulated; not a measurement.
{"formula": "PbCuNiF6", "space_group": "P-31c", "property": "band gap", "method": {"name": "HSE06, without phonons or spin–orbit coupling, but for the values that name the coupling", "program": "dft", "known_error": "In our tests on 44 magnetic insulators of 3d metals, HSE06 missed the measured gap, mostly an edge of absorption, by 0.7 eV on average, and was usually too wide."}, "notes": ["Whether the gap is direct is judged in the zone of the magnetic cell, which is twice as large as the crystal's primitive cell and folds its bands.", "Excitations within a partly filled d shell can absorb light far below this gap.", "That is with the moments along c, and is only an estimate, since a magnet's band edges may be other states in the two methods.", "The remaining notes are on the crystal's structure and ground state.", "r²SCAN+U can choose the wrong magnetic order, or give one to a crystal that really has none."], "caution": "The crystal's structure or ground state is in some doubt; see the notes after the results.", "values": {"band_gap_eV": 4.03, "gap_type": "direct", "least_direct_gap_eV": 4.03, "band_gap_with_spin_orbit_eV": 4.02, "sizes_of_the_largest_moments_within_atomic_spheres_μB": {"Ni": 1.75, "Cu": 0.83}}, "structure": {"cell": {"a": 5.301, "c": 10.532}, "sites": [["Pb", "2b", 0, 0, 0], ["Cu", "2c", "1/3", "2/3", 0.25], ["Ni", "2d", "2/3", "1/3", 0.25], ["F", "12i", 0.0021, 0.3678, 0.6449]], "relaxed_in": "r²SCAN+U (U = 2.4 eV on Ni)", "starting_structure": "a calculated one from the Alexandria database"}, "ground_state": {"method": "r²SCAN+U", "program": "dft", "energy_above_hull_meV_per_atom": 36, "band_gap_eV": 1.13, "band_gap_with_spin_orbit_eV": 1.11, "magnetic_order": "antiferromagnetic"}, "notes_on_the_results": {"notes": ["The gap with spin–orbit coupling is HSE06's, less the 0.01 eV that the coupling takes from the gap in r²SCAN+U on this structure.", "The remaining notes are on the crystal's structure and ground state.", "In its magnetic order, a distortion strains the crystal by up to 2.2% and shifts atoms by up to 0.09 Å, which is averaged out in the structure that is given."]}, "run_times": {"this_property": ["HSE06 single point with band energies (36 atoms, 16 k-points, bands at 6 k-points, spin-polarised): 1.8 min on 32 vCPUs (Intel Xeon)."]}}